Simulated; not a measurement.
{"formula": "K3Au3As2", "space_group": "R-3m", "property": "lattice thermal conductivity", "of": {"temperature_K": 300}, "method": {"name": "the phonons' Boltzmann equation with three-phonon, four-phonon and isotope scattering, and wave-like tunnelling between branches, on forces from r²SCAN+rVV10", "program": "The DFT code, phono3py 4.13 and FourPhonon 1.3, with our own scripts for the force constants", "known_error": "In our test of r²SCAN near 300 K on 7 crystals with such strongly damped phonons, it was typically a factor of 1.4 from the measured value, and mostly too low."}, "notes": ["The crystal is taken as perfectly ordered, and any mixing of its elements on one kind of site, as in a solid solution, would usually lower the conductivity, and greatly if their masses differ widely.", "The conductivity is a mean over directions, for the perfect lattice as it is at 0 K, whether or not that survives to this temperature.", "The force constants were fitted to the forces in 108 randomly displaced supercells, with Born charges found by perturbation theory with r²SCAN.", "The strongest bonds set the cubic forces' share, which says little of a loosely held atom.", "The carriers' medians are weighted by the heat that each mode carries, and that of the free path needn't be the product of the other two. These medians follow whichever modes still carry the heat, so more scattering can raise them.", "Branches are counted from the lowest at each wavevector.", "The phonons' mesh has 1,521 wavevectors, and a listed mode's share of the heat is that of all its equivalent wavevectors together. The modes nearest Γ also stand for the longer waves that the mesh misses, so their shares, and those of the lowest frequencies, depend on the mesh. The four-phonon rates are sampled at random, so the lifetime and share of a mode that is scattered mostly that way can be far off.", "Tunnelling between branches is in the conductivity, and is left out of the shares of the heat and of the medians.", "Wavevectors q are in the reciprocal axes of the conventional cell.", "The values leave out spin–orbit coupling.", "The remaining notes are on the crystal's structure and ground state.", "With spin–orbit coupling a gap in r²SCAN+rVV10 is usually too narrow, so it needn't be nearer the real one than the gap without."], "caution": "Some of these results are doubtful; see the notes after them.", "values": {"conductivity_W_per_m_K": 0.63, "conductivity_by_axis_W_per_m_K": {"a": 0.64, "b": 0.64, "c": 0.62}, "isotopically_pure_conductivity_W_per_m_K": 0.63, "conductivity_in_100_nm_grains_W_per_m_K": 0.53, "conductivity_by_axis_within_one_100_nm_grain_W_per_m_K": {"a": 0.55, "b": 0.55, "c": 0.47}, "frequency_below_which_heat_is_carried_in_100_nm_grains_cm-1": {"50%": 25, "90%": 119}, "percent_of_heat_by_the_lowest_three_branches_in_100_nm_grains": 75, "lattice_thermal_diffusivity_mm2_per_s": 0.42, "isochoric_heat_capacity_MJ_per_m3_K": 1.51, "heat_carriers": {"median_free_path_nm": 13, "median_speed_km_per_s": 1.3, "median_lifetime_ps": 9.5, "percent_of_heat_capacity_that_carries_half_the_heat": 0.94}, "frequency_below_which_heat_is_carried_cm-1": {"50%": 22, "90%": 76}, "percent_of_heat_by_frequency_cm-1": {"0 to 20": 41, "20 to 40": 38, "40 to 60": 7, "60 to 80": 4, "80 to 100": 0, "100 to 120": 1, "120 to 140": 3, "over 140": 4}, "percent_of_heat_by_branch": {"1": 26, "2": 26, "3": 28, "4": 1, "5": 2, "6": 2, "7 to 24": 15}, "modes_that_carry_the_most_heat": [{"branch": 3, "at": "q = (1/13, 0, 0)", "equivalent_wavevectors": 6, "frequency_cm-1": 13, "speed_km_per_s": 2.7, "lifetime_ps": 31, "percent_of_heat": 5.2}, {"branch": 3, "at": "q = (0, 0, 1/3)", "equivalent_wavevectors": 2, "frequency_cm-1": 16, "speed_km_per_s": 2.7, "lifetime_ps": 56, "percent_of_heat": 4.2}, {"branch": 3, "at": "q = (1/13, 0, 1/3)", "equivalent_wavevectors": 6, "frequency_cm-1": 18, "speed_km_per_s": 2.4, "lifetime_ps": 28, "percent_of_heat": 3.8}, {"branch": 3, "at": "q = (0, 1/13, 1/3)", "equivalent_wavevectors": 6, "frequency_cm-1": 20, "speed_km_per_s": 2.4, "lifetime_ps": 27, "percent_of_heat": 3.5}, {"branch": 2, "at": "q = (1/13, 0, 0)", "equivalent_wavevectors": 6, "frequency_cm-1": 7, "speed_km_per_s": 1.7, "lifetime_ps": 41, "percent_of_heat": 2.8}, {"branch": 2, "at": "q = (1/13, 0, 1/3)", "equivalent_wavevectors": 6, "frequency_cm-1": 13, "speed_km_per_s": 1.6, "lifetime_ps": 29, "percent_of_heat": 1.7}, {"branch": 3, "at": "q = (1/13, 1/13, 1/3)", "equivalent_wavevectors": 12, "frequency_cm-1": 25, "speed_km_per_s": 2.1, "lifetime_ps": 10, "percent_of_heat": 1.7}, {"branch": 1, "at": "q = (1/13, 1/13, 1/3)", "equivalent_wavevectors": 12, "frequency_cm-1": 13, "speed_km_per_s": 1.7, "lifetime_ps": 15, "percent_of_heat": 1.6}], "heat_capacity_weighted_anharmonic_linewidth_percent_of_frequency": 5.6, "that_linewidth_without_four_phonon_scattering_percent": 3.7, "cubic_forces_at_classical_thermal_displacements_percent_of_harmonic": 26, "four_phonon_percent_of_heat_carrying_phonons_scattering": 21, "tunnelling_percent_of_conductivity": 14}, "structure": {"cell": {"a": 6.05, "c": 20.251}, "sites": [["K", "3a", 0, 0, 0], ["K", "6c", 0, 0, 0.4154], ["Au", "9d", 0.5, 0, 0.5], ["As", "6c", 0, 0, 0.2559]], "relaxed_in": "r²SCAN+rVV10", "starting_structure": "a calculated one, made by putting other elements into a structure from the Materials Project or the Crystallography Open Database and relaxing it with the learned potential PET-OMat"}, "ground_state": {"method": "r²SCAN+rVV10", "program": "dft", "energy_above_hull_meV_per_atom": 0, "magnetic_order": "none"}, "notes_on_the_results": {"notes": ["The conductivity would be 26% higher without four-phonon scattering, and unchanged in the relaxation-time approximation.", "Our own correction for the longest sound waves, which phono3py's mesh samples poorly, gives 10% of the conductivity.", "The grains' walls are taken to scatter every phonon. The conductivity in grains includes 0.09 W/(m K) of tunnelling, which was calculated again with the walls' scattering added to the modes' widths. The values by axis within one grain include tunnelling.", "Tunnelling isn't calculated again for the mean values without four-phonon scattering and with one isotope of each element, but is held at 0.09 W/(m K).", "By the fitted force constants, the lowest optical mode at Γ is 43 cm⁻¹, with 96% of its kinetic energy on Au; and the lowest mode of the waves that double the cell, at q = (0, 0, 3/2), is 22 cm⁻¹, moving the atoms mostly perpendicular to c, with 77% of its kinetic energy on Au and 17% on As. Under 40 cm⁻¹ the fit can be off by tens of cm⁻¹, and can hide a weak instability. A mode can be low because its atoms are heavy, so these shares needn't show which atom is held most loosely.", "At 300 K its phonons are strongly damped. Heat then also shifts their frequencies, which is left out, and can change the value by a third or more.", "A separate calculation of its harmonic spectrum, by frozen waves, found no imaginary mode at its own wavevectors.", "The remaining notes are on the crystal's structure and ground state.", "At its size, the gap in r²SCAN+rVV10 is typically 20 to 40% too narrow, by our tests, and can be under half the real one."]}, "run_times": {"this_property": ["Drawing of randomly displaced supercells: 1 s on 4 vCPUs (AMD EPYC).", "r²SCAN+rVV10 single point, 92 runs: from 13 s (40 atoms, 6 k-points) to 37 s (40 atoms, 12 k-points) on 16 vCPUs (Intel Xeon), summing to 32 min.", "r²SCAN+rVV10 single point, 20 runs (24 atoms): from 19 s (9 k-points) to 46 s (12 k-points) on 4 vCPUs (Intel Xeon), summing to 11 min.", "r²SCAN DFPT permittivity and Born charges with their ground state (8 atoms, 100 k-points, 400-point k-mesh for the density and further k-points of its own for the field's response): 1.9 min on 16 vCPUs (Intel Xeon).", "phono3py and FourPhonon, phonon Boltzmann transport with three-phonon scattering and randomly sampled four-phonon processes, after a fit of force constants to given forces (8 atoms, 1,521 three-phonon q-points): 3.5 min on 16 vCPUs (AMD EPYC).", "Together these used 11 vCPU-hours."]}}